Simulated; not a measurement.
{"formula": "C12H19N5O2", "space_group": "P-1", "property": "band gap under pressure", "method": {"name": "r²SCAN+rVV10, from cells of slightly less and more volume with the shape and atoms relaxed, at 0 K", "program": "dft", "known_error": "In our tests of r²SCAN on nine mostly stiff crystals without moments, the gap's dE/d ln V was on average 1.0 eV from the measured one and its dE/dP 7 meV per GPa, though a soft crystal's error per GPa can be many times that."}, "notes": ["Its molecules, chains or layers are only weakly bound to one another, so the modulus, and any slope per GPa, is rough.", "The remaining notes are on the crystal's structure and ground state.", "In a crystal of molecules, the gap in r²SCAN+rVV10 was typically 35 to 45% narrower than by G₀W₀ in our tests."], "caution": "Some of these results are doubtful; see the notes after them.", "structure": {"cell": {"a": 7.691, "b": 9.332, "c": 9.577, "alpha": 102.98, "beta": 110.28, "gamma": 102.93}, "sites": [["C", "2i", 0.0313, 0.3401, 0.0426], ["C", "2i", 0.0527, 0.2001, 0.0927], ["C", "2i", 0.0912, 0.9927, 0.7225], ["C", "2i", 0.0946, 0.1074, 0.3126], ["C", "2i", 0.102, 0.1433, 0.7017], ["C", "2i", 0.2497, 0.5104, 0.2937], ["C", "2i", 0.2604, 0.7975, 0.7343], ["C", "2i", 0.2649, 0.0676, 0.3906], ["C", "2i", 0.2864, 0.3768, 0.3511], ["C", "2i", 0.2869, 0.4123, 0.7641], ["C", "2i", 0.4411, 0.2375, 0.8786], ["C", "2i", 0.4495, 0.0755, 0.8262], ["H", "2i", 0.0002, 0.315, 0.9178], ["H", "2i", 0.0875, 0.8952, 0.9695], ["H", "2i", 0.0903, 0.6283, 0.9392], ["H", "2i", 0.1272, 0.5397, 0.3128], ["H", "2i", 0.1539, 0.7333, 0.6126], ["H", "2i", 0.1619, 0.1602, 0.059], ["H", "2i", 0.1901, 0.4154, 0.6514], ["H", "2i", 0.2259, 0.7353, 0.8101], ["H", "2i", 0.2368, 0.4604, 0.8531], ["H", "2i", 0.3186, 0.4062, 0.4763], ["H", "2i", 0.3491, 0.8958, 0.469], ["H", "2i", 0.3802, 0.6142, 0.3551], ["H", "2i", 0.4062, 0.8026, 0.7409], ["H", "2i", 0.4373, 0.4836, 0.7975], ["H", "2i", 0.4158, 0.3571, 0.3372], ["H", "2i", 0.4198, 0.2607, 0.9886], ["H", "2i", 0.4214, 0.6775, 0.0997], ["H", "2i", 0.4398, 0.9433, 0.0776], ["H", "2i", 0.4924, 0.0613, 0.7275], ["O", "2i", 0.2065, 0.4701, 0.1292], ["O", "2i", 0.4399, 0.1498, 0.4335], ["N", "2i", 0.0531, 0.8188, 0.3631], ["N", "2i", 0.112, 0.2386, 0.2626], ["N", "2i", 0.2291, 0.9284, 0.4165], ["N", "2i", 0.2606, 0.9581, 0.7805], ["N", "2i", 0.2834, 0.2539, 0.7521]], "relaxed_in": "r²SCAN+rVV10", "starting_structure": "a measured one from the Crystallography Open Database"}, "values": {"gap_slope_with_pressure_meV_per_GPa": -64.8, "gap_slope_with_log_volume_eV": 0.97, "least_direct_gap_slope_with_log_volume_eV": 0.71, "hydrostatic_bulk_modulus_GPa": 14.9}, "ground_state": {"method": "r²SCAN+rVV10", "program": "dft", "energy_above_hull_meV_per_atom": 214, "band_gap_eV": 2.67, "magnetic_order": "none"}, "notes_on_the_results": {"notes": ["With 2% less and more volume (steps of 0.02 in ln V), and the shape and atoms relaxed, the pressure changes by +0.33 and −0.27 GPa, which is a bulk modulus of 14.9 GPa. Each 1% of volume changes a by 0.37%, b by 0.24% and c by 0.47%, and the angles too.", "The r²SCAN+rVV10 gap changes by −20 meV when squeezed and by +19 meV when stretched, so dE/d ln V is 0.97 eV and dE/dP is −64.8 meV per GPa.", "The least direct gap changes by −14 meV when squeezed and by +14 meV when stretched, so its dE/d ln V is 0.71 eV and its dE/dP is −47.3 meV per GPa.", "A slope of under 1 eV in the volume is within the method's error, so even its sign is unsure.", "The remaining notes are on the crystal's structure and ground state.", "Its volume ends 7% smaller than in the measured structure from which it began. The calculation leaves out thermal and zero-point expansion."]}, "run_times": {"this_property": ["r²SCAN+rVV10 relaxation in a fixed cell, 11 runs (76 atoms, 80 k-points): from 43 s (2 steps) to 3.5 min (7 steps) on 16 vCPUs (Intel Xeon), summing to 23 min.", "r²SCAN+rVV10 single point with band energies, 3 runs (76 atoms, 18 k-points, bands at 68 k-points): 22 to 38 s each on 16 vCPUs (Intel Xeon), summing to 92 s.", "Together these used 6.6 vCPU-hours."]}}